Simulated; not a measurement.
{"formula": "RbTiO(PO4)", "space_group": "Pna2_1", "property": "the elastic constants, and the bulk, shear and Young's moduli", "method": {"name": "small strains, starting from the crystal as relaxed in r²SCAN+D4", "program": "our DFT code", "run_in": "r²SCAN+D4", "as_run": ["Our DFT code strained the relaxed crystal, in r²SCAN+D4."], "in_general": "The cell is strained slightly along each independent direction, its atoms are relaxed, and the elastic constants are read from the stresses, in the ground state's own method and magnetic order. The moduli are Hill's means for a dense polycrystal at 0 K. They say how a perfect crystal gives at first, and nothing of when it yields or breaks. Our DFT code, VASP or ABINIT gives the forces and stresses, and our own scripts fit the constants to them. Outside our DFT code they also relax the atoms, and they correct VASP's stress for its cutoff."}, "notes": ["Our DFT code strained the relaxed crystal, in r²SCAN+D4."], "values": {"bulk_modulus_in_GPa": 92, "shear_modulus_in_GPa": 56, "Young's_modulus_in_GPa": 140}, "structure": {"cell": {"a": 12.944, "b": 6.507, "c": 10.524}, "sites": [["Rb", "4a", 0.1063, 0.1904, 0], ["Rb", "4a", 0.116, 0.783, 0.2482], ["Ti", "4a", 0.1286, 0.4987, 0.5676], ["Ti", "4a", 0.2465, 0.7619, 0.8172], ["P", "4a", 0.0005, 0.3344, 0.3128], ["P", "4a", 0.18, 0.003, 0.5606], ["O", "4a", 0.0134, 0.4803, 0.4251], ["O", "4a", 0.0135, 0.5394, 0.6896], ["O", "4a", 0.0949, 0.8051, 0.8341], ["O", "4a", 0.0981, 0.202, 0.2929], ["O", "4a", 0.1128, 0.1922, 0.5891], ["O", "4a", 0.1139, 0.8135, 0.5303], ["O", "4a", 0.2208, 0.4597, 0.4311], ["O", "4a", 0.2228, 0.5509, 0.6845], ["O", "4a", 0.2487, 0.4601, 0.1748], ["O", "4a", 0.2483, 0.5437, 0.9455]], "relaxed_in": "r²SCAN+D4", "starting_structure": "a measured one from the Crystallography Open Database"}, "notes_on_the_results": {"notes": ["Elastic constants in GPa (atoms relaxed under strains of about 1%, x along a and y in the plane of a and b): C₁₁ = 170, C₁₂ = 45.2, C₁₃ = 50.7, C₂₂ = 167, C₂₃ = 60.5, C₃₃ = 175, C₄₄ = 58.4, C₅₅ = 56.9, C₆₆ = 48.5.", "A polycrystal, by Hill's mean: bulk modulus 91.6 GPa, shear modulus 56.3 GPa, Young's modulus 140 GPa, Poisson's ratio 0.25.", "A scan of these strained cells with the program dftd4 found no sharp step in D4."]}, "run_times": {"this_calculation": ["Our DFT code, r²SCAN+D4 relaxation in a fixed cell for the elastic constants, 7 runs (64 atoms, 24 k-points): from 30 s (2 steps) to 2.6 min (8 steps) on 16 vCPUs, summing to 13 min.", "dftd4, D4 dispersion coefficients under strain (64 atoms): 3 s on 4 vCPUs (Intel Xeon).", "Together these used 3.4 vCPU-hours."]}}